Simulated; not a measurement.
{"formula": "CePd2Sn3", "space_group": "Pbcm", "property": "a calculation that gave no result", "of": {"calculation": "a Mössbauer calculation", "settings": {"element": "Sn"}}, "method": {"name": "a Mössbauer calculation, for the crystal as relaxed in r²SCAN", "program": "dft"}, "notes": ["The remaining notes are on the crystal's structure and ground state.", "r²SCAN leaves the 4f electron of trivalent Ce at the Fermi level, which can make an insulator a metal. A partly filled 4f shell has several states in r²SCAN, and a calculation can end in one that is up to 0.1 eV per atom above the lowest.", "r²SCAN can give a metal moments that are too large, or that the real one lacks, and can choose the wrong order."], "caution": "The crystal's structure or ground state is in some doubt; see the notes after the results.", "structure": {"cell": {"a": 13.894, "b": 6.31, "c": 6.213}, "sites": [["Ce", "4d", 0.2015, 0.0131, 0.25], ["Pd", "4c", 0.4089, 0.25, 0], ["Pd", "4d", 0.1149, 0.5096, 0.25], ["Sn", "4c", 0.0024, 0.25, 0], ["Sn", "4d", 0.3044, 0.5137, 0.25], ["Sn", "4d", 0.4383, 0.8936, 0.25]], "relaxed_in": "r²SCAN", "starting_structure": "a calculated one from the Materials Project"}, "ground_state": {"method": "r²SCAN", "program": "dft", "energy_above_hull_meV_per_atom": 0, "magnetic_order": "antiferromagnetic", "kind_of_order_is_decided_in_this_method": false}, "notes_on_the_results": {"notes": ["It was stopped before it finished.", "The remaining notes are on the crystal's structure and ground state.", "The magnetic order is undecided, since the lowest states are too close to rank with confidence."]}, "run_times": {"this_calculation": ["r²SCAN single point with electric field gradients, with its SCF unconverged, 4 runs (48 atoms, spin-polarised): from 47 min (63 k-points) to 3.8 h (96 k-points) on 16 vCPUs (AMD EPYC), summing to 7.4 h.", "r²SCAN single point with electric field gradients, out of memory (48 atoms, 96 k-points, spin-polarised): 3 s on 32 vCPUs (AMD EPYC).", "r²SCAN single point with electric field gradients (48 atoms, 63 k-points, spin-polarised): 1.9 h on 32 vCPUs (Intel Xeon).", "Together these used 179 vCPU-hours."]}}